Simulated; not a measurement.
{"reaction": "GaMe2(CH2tBu) → GaMe2 + CH2tBu", "what": "Loss of CH2tBu from dimethyl(neopentyl)gallium as a radical, in the gas", "ligands": {"Me": "methyl", "CH2tBu": "neopentyl"}, "about": "Each species is calculated as one uncharged molecule in vacuum, in its lowest form found, whatever its form in a real solid, liquid or vapour. Molecules are chosen to fill series, and some have never been made.", "series": ["Loss of CH2tBu from MMe2(CH2tBu) as a radical, in the gas", "Loss of X from GaMe2X as a radical, in the gas"], "method": {"program": "The DFT code, in Gaussian basis sets, with all electrons and scalar relativity (X2C).", "structures": "Shapes, conformers and spins were searched with the learned potential OrbMol-v2. The lowest few of each spin were then relaxed in PBE0-D3(BJ), which also gave the harmonic vibrations. That used x2c-TZVPPall on C and H, and the energies' basis on other atoms.", "energies": "Single points on those structures, each with a search for lower electronic states, in x2c-TZVPPall (quadruple zeta from K on) with added diffuse functions, and with no counterpoise correction. Open shells are unrestricted, and so is a singlet where that lowers it. Each species has the spin that is lowest in ωB97M-V, which is the main method. ωB97M(2) is a double hybrid.", "CCSD(T)": "On restricted Hartree–Fock orbitals, in x2c-TZVPPall, plus MP2's change on going to x2c-QZVPPall with added diffuse functions. Hf to Hg instead have cc-pwCVTZ-PP and cc-pwCVQZ-PP, with core potentials. The valence is correlated, with any shells just under it, and the rest is frozen. It isn't extrapolated to a complete basis.", "thermal_terms": "An ideal gas at 1 bar, of rigid rotors with PBE0-D3(BJ)'s unscaled harmonic vibrations. The entropy of modes under about 100 cm⁻¹ is damped by Grimme's formula. Only one conformer counts, so entropies and free energies of floppy molecules are rough. All the methods share these terms, and the spin–orbit shift.", "charges_and_bond_orders": "Intrinsic charges and spin populations come from the DFT code's own form of intrinsic atomic orbitals, and bond orders are Wiberg–Mayer indices in similar orbitals.", "spin_orbit_coupling": "Only degenerate radicals' first-order lowering is counted, from their PBE0 orbitals, or for a free atom from the DFT code's built-in PBE atom."}, "check_against_measurements": "This reaction counts as unchecked, as the check had too few cases like it. On 36 measured main-group bond enthalpies (nearly all to H, halogens or alkyls, and none of them to Ga or In), ωB97M-V is off by a mean of 10 kJ/mol (3.1%), and passes the marks that were set beforehand.", "check_of_the_search": "Of 139 random reactions that were searched again, with 2.5 times the effort and other random starts, 0 of 263 species and 2 of 32 saddles came out over 4 kJ/mol lower. The largest fall in a barrier was 41 kJ/mol (13%). The reaction enthalpies moved by a mean of 0.1 kJ/mol (0.04%). That leaves out 1 whose repeat hadn't ended.", "products_less_reactants": {"enthalpy_at_298_K_kJ_per_mol": {"ωB97M-V": 305.5, "PBE0-D3(BJ)": 292.3, "r²SCAN-D4": 278.1, "ωB97M(2)": 310.6, "CCSD(T)": 310.5}, "agreement": "The 5 values agree on its sign. They span 32 kJ/mol, or 11% of ωB97M-V's.", "its_parts_kJ_per_mol": {"ωB97M-V electronic energy": 317.8, "spin–orbit shift": 0.0, "PBE0-D3(BJ) zero-point energy": -14.7, "heating to 298 K": 2.4}, "PBE0-D3(BJ)_entropy_at_298_K_J_per_mol_K": 192, "ωB97M-V_Gibbs_energy_at_1_bar_kJ_per_mol": {"298 K": 248, "500 K": 208, "700 K": 167}, "D3(BJ)_dispersion's_part_of_PBE0's_value_kJ_per_mol": 13.4}, "the_broken_bond_in_PBE0-D3(BJ)": {"ligand": "CH2tBu", "distances_Å": {"Ga–C": 1.973}, "bond_order": 0.87, "relaxed_force_constant_N_per_m": 217, "ligand's_intrinsic_charge_e": -0.28, "ligand's_Bader_charge_e": -0.42, "electronic_energy_to_part_the_unrelaxed_fragments_kJ_per_mol": 342, "their_relaxation_afterwards_kJ_per_mol": {"the rest": -1, "the ligand": -37}}, "ceilings_on_the_rate": {"method": "A rough ceiling, as no path was searched: the equilibrium constant, times the rate at which the two products would rejoin if every collision of hard spheres 5 Å across did so, and at most kT/h. A barrier to rejoining, a change of spin or the need to line up makes the real rate lower, perhaps by powers of ten. It's the forward rate alone, in the high-pressure limit, so a small molecule at a reactor's pressure can be far slower, and a surface far faster. The rates aren't checked against measurements, and an error of 10 kJ/mol changes one 8-fold at 300 °C. The methods share their entropies, whose error can be tenfold too, and isn't in the spread.", "200 °C": {"log10_of_the_rate_per_s": {"ωB97M-V": -13.8, "PBE0-D3(BJ)": -12.3, "r²SCAN-D4": -10.7, "ωB97M(2)": -14.3, "CCSD(T)": -14.3}, "spread_across_methods_in_powers_of_ten": 3.6, "in_ωB97M-V": {"set_by": "the products' parting", "ΔH_kJ_per_mol": 305, "log10_of_the_prefactor_of_exp(−ΔH/RT)_per_s": 19.9}}, "300 °C": {"log10_of_the_rate_per_s": {"ωB97M-V": -7.8, "PBE0-D3(BJ)": -6.6, "r²SCAN-D4": -5.3, "ωB97M(2)": -8.3, "CCSD(T)": -8.3}, "spread_across_methods_in_powers_of_ten": 3.0, "in_ωB97M-V": {"set_by": "the products' parting", "ΔH_kJ_per_mol": 304, "log10_of_the_prefactor_of_exp(−ΔH/RT)_per_s": 19.9}}, "400 °C": {"log10_of_the_rate_per_s": {"ωB97M-V": -3.7, "PBE0-D3(BJ)": -2.7, "r²SCAN-D4": -1.6, "ωB97M(2)": -4.1, "CCSD(T)": -4.1}, "spread_across_methods_in_powers_of_ten": 2.5, "in_ωB97M-V": {"set_by": "the products' parting", "ΔH_kJ_per_mol": 303, "log10_of_the_prefactor_of_exp(−ΔH/RT)_per_s": 19.8}}}, "species": [{"species": "GaMe2(CH2tBu)", "name": "dimethyl(neopentyl)gallium", "formula": "C7H17Ga", "spin": "singlet", "starts_relaxed": {"by the learned potential": 32, "by DFT, until clearly higher": 3}, "in_PBE0-D3(BJ)": {"bonds_to_the_centre": [{"ligand": "Me", "count": 2, "distances_Å": {"Ga–C": 1.968}, "bond_order": 0.88, "relaxed_force_constant_N_per_m": 224, "ligand's_intrinsic_charge_e": -0.31}, {"ligand": "CH2tBu", "count": 1, "distances_Å": {"Ga–C": 1.973}, "bond_order": 0.87, "relaxed_force_constant_N_per_m": 217, "ligand's_intrinsic_charge_e": -0.28}], "angles_degrees": {"C–Ga–C": [117, 126]}, "centre's_charge_e": {"intrinsic": 0.9, "Bader": 1.31}, "dipole_moment_D": 0.09, "highest_filled_level_eV": -7.05, "orbital_gap_eV": 6.55, "zero_point_energy_kJ_per_mol": 577.2, "entropy_at_298_K_J_per_mol_K": 470, "strongest_harmonic_infrared_bands_[cm⁻¹,km/mol]": [[779, 69], [3032, 75], [3041, 52], [3110, 88], [3115, 118]], "atoms_Å": "Ga 0.000 0.000 0.000; C 0.963 0.608 1.605; H 1.612 -0.160 2.027; H 0.256 0.926 2.375; H 1.577 1.480 1.363; C -1.238 1.285 -0.828; H -1.817 1.803 -0.061; H -1.926 0.843 -1.548; H -0.652 2.047 -1.351; C 0.238 -3.777 -2.188; C -0.290 -2.374 -1.890; C -0.010 -1.476 -3.092; C -1.795 -2.456 -1.650; C 0.408 -1.819 -0.647; H 1.315 -3.756 -2.371; H -0.245 -4.204 -3.071; H 0.055 -4.449 -1.346; H -0.476 -1.875 -3.997; H -0.398 -0.468 -2.934; H 1.065 -1.400 -3.277; H -2.310 -2.868 -2.522; H -2.017 -3.101 -0.796; H -2.220 -1.471 -1.448; H 1.497 -1.837 -0.795; H 0.235 -2.488 0.207"}}, {"species": "GaMe2", "name": "dimethylgallium", "formula": "C2H6Ga", "spin": "doublet", "⟨S²⟩_in_ωB97M-V": 0.752, "starts_relaxed": {"by the learned potential": 16, "by DFT, until clearly higher": 1}, "in_PBE0-D3(BJ)": {"bonds_to_the_centre": [{"ligand": "Me", "count": 2, "distances_Å": {"Ga–C": 1.987}, "bond_order": 0.91, "relaxed_force_constant_N_per_m": 194, "ligand's_intrinsic_charge_e": -0.29}], "angles_degrees": {"C–Ga–C": [119]}, "centre's_charge_e": {"intrinsic": 0.59, "Bader": 0.81}, "centre's_intrinsic_spin_population": 0.76, "dipole_moment_D": 0.6, "highest_filled_level_eV": -4.92, "orbital_gap_eV": 3.0, "zero_point_energy_kJ_per_mol": 183.1, "entropy_at_298_K_J_per_mol_K": 323, "strongest_harmonic_infrared_bands_[cm⁻¹,km/mol]": [[501, 15], [542, 47], [774, 46], [3034, 21], [3117, 23]], "atoms_Å": "Ga 0.000 0.000 0.000; C -1.288 1.513 0.033; H -2.284 1.221 0.361; H -0.901 2.288 0.702; H -1.352 1.936 -0.973; C 1.880 0.365 -0.533; H 2.501 -0.528 -0.547; H 2.306 1.087 0.170; H 1.880 0.819 -1.527"}}, {"species": "CH2tBu", "name": "neopentyl radical", "formula": "C5H11", "smiles": "[CH2]C(C)(C)C", "spin": "doublet", "⟨S²⟩_in_ωB97M-V": 0.753}], "run_times": ["search over shapes, conformers and spins, with the learned potential OrbMol-v2, 3 runs (9 to 25 atoms): 27 to 175 s each on 4 vCPUs (AMD EPYC).", "PBE0-D3(BJ) relaxations and vibrations, in the DFT code (25 atoms): 397 s on 8 vCPUs (AMD EPYC).", "single points in four functionals, with PBE0's charges and bond orders, in the DFT code (25 atoms): 192 s on 8 vCPUs (AMD EPYC).", "PBE0-D3(BJ) relaxations and vibrations, in the DFT code, 2 runs (9 to 16 atoms): 80 to 87 s each on 4 vCPUs (AMD EPYC).", "single points in four functionals, with PBE0's charges and bond orders, in the DFT code, 2 runs (9 to 16 atoms): 61 to 75 s each on 4 vCPUs (AMD EPYC).", "CCSD(T) in a triple-zeta basis, and MP2 in a quadruple-zeta one, in the DFT code (25 atoms): 486 s on 32 vCPUs (AMD EPYC).", "CCSD(T) in a triple-zeta basis, and MP2 in a quadruple-zeta one, in the DFT code (9 atoms): 42 s on 8 vCPUs (AMD EPYC).", "CCSD(T) in a triple-zeta basis, and MP2 in a quadruple-zeta one, in the DFT code (16 atoms): 175 s on 16 vCPUs (AMD EPYC).", "PBE0-D3(BJ) single points of the two unrelaxed fragments, in the DFT code (9 atoms): 10 s on 8 vCPUs (AMD EPYC)."]}